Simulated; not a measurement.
{"formula": "TlNiPuCl6", "space_group": "P-31c", "property": "relaxed structure and formation energy", "method": {"name": "r²SCAN+U (U = 2.4 eV on Ni and 1 eV on Pu)", "program": "dft", "known_error": "On 18 oxides and halides of Np and Pu in our tests, each left out of the fit of its elements' energies, it missed measured formation enthalpies by 0.04 eV per atom on average, but, partly against estimated enthalpies, it put some halides 0.05 to 0.27 too low."}, "notes": ["A learned potential took the relaxation's first steps, and DFT finished it. No distortion of lower symmetry was looked for, except any that an order of spins or orbitals brings, so the crystal may be unstable against one.", "The values with spin–orbit coupling rest on a further run, with no atom moved and the spins started along c. All the others leave it out.", "The hull is built from a list of measured and predicted phases of these elements, in the same method. Most of those were relaxed by a learned potential and then loosely by DFT, which in a few left the potential's cell as it was.", "The energies of the metals with a U, and of O₂, F₂ and Cl₂, each have a shift that is fitted to measured formation enthalpies.", "The density takes Pu's mass number as 244.", "The formation energy is relative to hcp Tl, Ni's fitted energy, Pu's fitted energy and Cl₂'s fitted energy.", "Our list of phases has no other structure of this formula, so none was compared.", "The moments on plutonium are the spins alone, without the orbital moment, which opposes the spin and is usually as large or larger. The real moments on plutonium, and their order, may be quite different, or they may vanish. With five 5f electrons plutonium's real moment is about 1 μB at most, and with six it is zero, so a larger spin here doesn't mean a larger real moment.", "Plutonium has no stable isotope, so this crystal is radioactive.", "The formation energy isn't corrected for spin–orbit coupling.", "In our tests on five chlorides and bromides, the gap in r²SCAN with a U was up to 1.5 eV too narrow.", "With spin–orbit coupling a gap in r²SCAN+U is usually too narrow, so it needn't be nearer the real one than the gap without.", "r²SCAN+U can choose the wrong magnetic order, or give one to a crystal that really has none."], "caution": "Some of these results are doubtful; see the notes after them.", "structure": {"cell": {"a": 6.763, "c": 13.82}, "sites": [["Tl", "2b", 0, 0, 0], ["Ni", "2c", "1/3", "2/3", 0.25], ["Pu", "2d", "2/3", "1/3", 0.25], ["Cl", "12i", 0.0337, 0.3832, 0.1465]], "relaxed_in": "r²SCAN+U (U = 2.4 eV on Ni and 1 eV on Pu)", "before_relaxation": {"source": "a calculated one from the Alexandria database", "space_group": "P-31c", "cell": {"a": 6.713, "c": 14.159}, "sites": [["Tl", "2b", 0, 0, 0], ["Ni", "2c", "1/3", "2/3", 0.25], ["Pu", "2d", "2/3", "1/3", 0.25], ["Cl", "12i", 0.0292, 0.381, 0.149]]}}, "values": {"formation_energy_eV_per_atom": -1.668, "energy_above_hull_meV_per_atom": 56, "band_gap_eV": 1.96, "gap_is_direct": true, "least_direct_gap_eV": 1.96, "density_g_per_cm3": 4.37, "volume_Å3_per_atom": 30.41, "magnetic_order": "antiferromagnetic", "kind_of_order_is_decided_in_this_method": false, "net_moment_μB_per_formula_unit": 0.0, "band_gap_with_spin_orbit_eV": 1.72, "dimensions_of_bonding": 3, "is_polar": false, "nearest_neighbours_Å": {"Ni–Cl": 2.44, "Pu–Cl": 2.74, "Tl–Cl": 3.21}, "neighbours": {"Tl": "6 Cl at 3.21 Å [TlCl₆ octahedron, angles 84 to 96°]", "Ni": "6 Cl at 2.44 Å [NiCl₆ octahedron, angles 88 to 94°]", "Pu": "6 Cl at 2.74 Å [PuCl₆ octahedron, angles 76 to 95°]", "Cl": "1 Ni at 2.44 Å, 1 Pu at 2.74 Å and 1 Tl at 3.21 Å"}, "shortest_distances_of_other_pairs_Å": {"Ni–Pu": 3.9}, "lowest_mixture_of_other_formulas": [{"formula": "Tl2PuCl5", "space_group": "Pnma", "share_of_atoms": 0.444, "formation_energy_eV_per_atom": -1.865, "structure_is_from": "Alexandria"}, {"formula": "NiCl2", "space_group": "R-3m", "share_of_atoms": 0.333, "formation_energy_eV_per_atom": -1.044, "structure_is_from": "the Materials Project"}, {"formula": "PuCl3", "space_group": "P6_3/m", "share_of_atoms": 0.222, "formation_energy_eV_per_atom": -2.461, "structure_is_from": "the Materials Project"}], "energy_above_that_mixture_meV_per_atom": 56}, "notes_on_the_results": {"notes": ["Through its 6 Cl, Tl shares corners with 6 Ni and 6 Pu. Through its 6 Cl, Ni shares edges with 3 Pu, and corners with 6 Tl. Through its 6 Cl, Pu shares edges with 3 Ni, and corners with 6 Tl.", "The magnetic order is undecided, since the lowest states are too close to rank with confidence.", "An order of the f orbitals shifts atoms by up to 0.02 Å, which is averaged out in the structure that is given.", "Occupations of the d and f shells' natural orbitals, out of 1 for each spin, with U = 2.4 eV on Ni and 1 eV on Pu: Ni, majority 1.00 × 5 and minority 1.00 × 3, 0.17, 0.16; Pu, majority 1.00, 0.99 × 4, 0.08, 0.06 and minority 0.05, 0.04, 0.03, 0.02, 0.01 × 2, 0.00. These 5f orbitals are found without spin–orbit coupling, which would mix them, so the real states are combinations of them.", "The electrons with a U may settle in several states, and this is the lowest that a search found in this cell. The orbitals with a U have less symmetry than the starting structure, and the atoms were free to follow.", "The band gap is direct, at L. The valence bands are as high at M, to within 0.01 eV. The conduction bands are as low at M, to within 0.01 eV."]}, "run_times": {"relaxation_and_ground_state": ["The learned potential PET-OMat, first guess at the structure, which DFT may not use (18 atoms): 9 s on 4 vCPUs (Intel Xeon).", "r²SCAN+U single point, 15 runs (18 atoms, spin-polarised): from 72 s (12 k-points, light settings) to 8.0 min (32 k-points) on 4 vCPUs (Intel Xeon), summing to 44 min.", "r²SCAN+U single point, 16 runs (spin-polarised): from 14 s (36 atoms, 12 k-points, light settings) to 4.0 min (18 atoms, 32 k-points) on 16 vCPUs, summing to 16 min.", "r²SCAN+U search for the lowest filling of the orbitals, 3 runs (18 atoms, 9 k-points, spin-polarised, light settings): 89 s to 21 min each on 4 vCPUs (Intel Xeon), summing to 39 min.", "r²SCAN+U single point, with its SCF unconverged (18 atoms, 32 k-points, spin-polarised): 16 min on 4 vCPUs (Intel Xeon).", "r²SCAN+U relaxation, 6 runs (18 atoms, spin-polarised): from 80 s (16 k-points, 2 steps) to 7.7 min (75 k-points, 4 steps) on 16 vCPUs (Intel Xeon), summing to 33 min.", "r²SCAN+U single point with band energies, 3 runs (18 atoms, spin-polarised): from 45 s (12 k-points, bands at 8 k-points) to 6.1 min (75 k-points, bands at 39 k-points) on 16 vCPUs (Intel Xeon), summing to 11 min.", "r²SCAN+U+SOC single point with band energies, 2 runs (18 atoms, 12 k-points): 12 min (bands at 8 k-points) and 92 min (with a search for the band edges over many further k-points) on 16 vCPUs (Intel Xeon).", "Together these used 50 vCPU-hours."]}}